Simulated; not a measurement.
{"material": "ZrNi4Zn", "space_group": "F-43m (216)", "method": "Plane-wave PAW DFT in our DFT code, on a perfect, fully ordered crystal, which may really be disordered, or stable only at another pressure or temperature. The main method, r²SCAN, relaxed it at 0 K within its space group, and searched its primitive cell for a lower electronic or magnetic state. Its Fermi surface is in r²SCAN, PBEsol, LAK (the meta-GGA of Lebeda, Aschebrock and Kümmel), HSE06 and r²SCAN with spin–orbit coupling, all from that structure and any moments, with no further search. Spin–orbit coupling is left out unless it's named. The interpolated bands were cut into sheets at a row of energies, for a thermal mean at 295 K, and Chambers's formula was summed over the electrons' semiclassical orbits on them, without magnetic breakdown. Except in any section on phonons, the scattering isn't calculated. Every state is assumed to have either the same mean free path λ or the same relaxation time, whose size then cancels from the weak-field Hall coefficient. In r²SCAN with spin–orbit coupling the sheets are the program's coarser ones, since the run with the usual ones failed. The Hall tensors for assumed scattering in r²SCAN with spin–orbit coupling, at 295 K, and any bands' parts of them, come instead from further runs, in which our own code summed the weak-field limit of Chambers's formula over the sheets' triangles, with no orbits. Those sheets were cut at the usual accuracy, though in r²SCAN with spin–orbit coupling without the program's optional refinement.", "definitions": "The Hall tensor R is that of E = (R B) × J, and is negative for electrons. Its mean is a third of its trace. The Hall density is 1/|eR|, from that mean, and counts the carriers only for a single round pocket. ρλ is the resistivity times an equal path, and its mean is that of the mean conductivity. The Hall mobility is the size of the mean R over the mean resistivity, so in an anisotropic metal it mixes directions. It's left out where the anisotropy is extreme, or puts it above the mobility for every choice of axes. The ballistic conductance is per area of the named plane. x lies along a, y in the plane of a and b, and z at right angles to both.", "tests": "Our tests, as shares of a Hall tensor's largest component (or of 0.5e-10 m³/C, if that is more), for assumed scattering: in the main method, finer meshes and sheets moved about 4,000 metals' tensors at 0 K by a median 0.3%, about one in 100 by over 10%, and the worst by 56%. Our own sum over the triangles stands in for the orbits where the usual sheets failed, where ρλ differs over tenfold between directions, or where the tensors at 0 and 295 K lie very far apart. In PBEsol, VASP with BoltzTraP2 repeated 131 cells of up to 8 atoms within a median 2.5% for equal paths and 5% for equal times, though a tenth were over about 20% off, and the worst 73%. The finer settings moved the mean transverse magnetoresistance at 100 T nm by a median 0.3% of itself and up to 20%, where it's over 0.001%. HSE06's k-mesh is twice as coarse as the others', and neither it nor the phonons' meshes were tested.", "lab_check": "Our Hall coefficients missed their lab check, which was fixed beforehand for equal paths. In 15 nonmagnetic compounds at room temperature, two of them silicides and none an aluminide, the main method's differed from the measured ones by a median 59%, with one sign wrong, and 5 of 14 elements' signs were wrong too. For equal times the compounds' differed by 57%, with no sign wrong. With the phonons' own scattering they differed by 39%, with no sign wrong, in the 14 that gave a value. Most of the measurements are of films or were read off figures, and three doubtful ones were left out. Other studies of three of our worst misses, which we looked for only afterwards, differ from those used by up to tenfold and lie nearer to ours, so these figures may overstate our errors up to twofold.", "doubts": ["Some of these results are doubtful; see the notes after them."], "with_the_phonons'_scattering": "Its phonons weren't calculated, so its stability is unchecked too.", "Hall_coefficient_at_295_K_for_assumed_scattering_1e-10_m3_C": {"r²SCAN": {"equal_mean_free_paths": 2.95, "equal_relaxation_times": 3.49}, "PBEsol": {"equal_mean_free_paths": 3.13, "equal_relaxation_times": 4.79}, "LAK": {"equal_mean_free_paths": 2.61, "equal_relaxation_times": 2.38}, "HSE06": {"equal_mean_free_paths": 2.1, "equal_relaxation_times": 1.55}, "r²SCAN with spin–orbit coupling": {"equal_mean_free_paths": 2.92, "equal_relaxation_times": 3.63}}, "its_mean_for_equal_paths": {"sign": "All 5 methods with a value have it positive, though they share that assumption.", "range_across_methods_1e-10_m3_C": 1.03, "as_percent_of_their_mean_size": 38.0}, "from_that_mean": {"r²SCAN": {"sign": "as of holes", "Hall_density_1e22_per_cm3": 2.12, "Hall_density_per_atom": 0.267, "Hall_mobility_for_each_nm_of_path_cm2_V_s": 1.79}, "PBEsol": {"sign": "as of holes", "Hall_density_1e22_per_cm3": 2.0, "Hall_density_per_atom": 0.251, "Hall_mobility_for_each_nm_of_path_cm2_V_s": 1.84}, "LAK": {"sign": "as of holes", "Hall_density_1e22_per_cm3": 2.39, "Hall_density_per_atom": 0.301, "Hall_mobility_for_each_nm_of_path_cm2_V_s": 1.69}, "HSE06": {"sign": "as of holes", "Hall_density_1e22_per_cm3": 2.97, "Hall_density_per_atom": 0.374, "Hall_mobility_for_each_nm_of_path_cm2_V_s": 1.29}, "r²SCAN with spin–orbit coupling": {"sign": "as of holes", "Hall_density_1e22_per_cm3": 2.14, "Hall_density_per_atom": 0.269, "Hall_mobility_for_each_nm_of_path_cm2_V_s": 1.73}}, "by_band_in_r²SCAN_for_equal_paths": {"about": "The bands near the Fermi level, upwards in energy, but for those with next to no part. Two that a screw axis sticks together on a face of the zone count as one.", "bands": [{"percent_of_the_conductivity": 21.2, "part_of_the_mean_Hall_coefficient_1e-10_m3_C": 3.4}, {"percent_of_the_conductivity": 37.0, "part_of_the_mean_Hall_coefficient_1e-10_m3_C": 4.11}, {"percent_of_the_conductivity": 41.7, "part_of_the_mean_Hall_coefficient_1e-10_m3_C": -4.57}]}, "magnetoresistance": {"about": "The rise of the resistivity in a field, in % and to no finer than 0.001, for equal paths. It depends only on the field times the path. A mean is over fields and currents along x, y and z. These values have no lab check.", "transverse_mean": {"r²SCAN": {"100 T nm": 2.1, "1000 T nm": 74.0}, "PBEsol": {"100 T nm": 2.1, "1000 T nm": 75.0}, "LAK": {"100 T nm": 2.1, "1000 T nm": 70.0}, "HSE06": {"100 T nm": 2.4, "1000 T nm": 75.0}, "r²SCAN with spin–orbit coupling": {"100 T nm": 1.9, "1000 T nm": 72.0}}, "longitudinal_mean": {"r²SCAN": {"100 T nm": 1.1, "1000 T nm": 22.0}, "PBEsol": {"100 T nm": 1.1, "1000 T nm": 23.0}, "LAK": {"100 T nm": 1.0, "1000 T nm": 21.0}, "HSE06": {"100 T nm": 1.2, "1000 T nm": 24.0}, "r²SCAN with spin–orbit coupling": {"100 T nm": 0.94, "1000 T nm": 21.0}}}, "Fermi_surface": {"r²SCAN": {"rho_lambda_1e-16_ohm_m2": 16.4, "mean_speed_1e5_m_s": 2.89, "ballistic_conductance_1e15_S_m2": {"(001)": 0.444, "(110)": 0.458, "(111)": 0.463}}, "PBEsol": {"rho_lambda_1e-16_ohm_m2": 17.0, "mean_speed_1e5_m_s": 2.7, "ballistic_conductance_1e15_S_m2": {"(001)": 0.428, "(110)": 0.442, "(111)": 0.447}}, "LAK": {"rho_lambda_1e-16_ohm_m2": 15.5, "mean_speed_1e5_m_s": 2.97, "ballistic_conductance_1e15_S_m2": {"(001)": 0.469, "(110)": 0.486, "(111)": 0.491}}, "HSE06": {"rho_lambda_1e-16_ohm_m2": 16.3, "mean_speed_1e5_m_s": 4.01, "ballistic_conductance_1e15_S_m2": {"(001)": 0.452, "(110)": 0.46, "(111)": 0.464}}, "r²SCAN with spin–orbit coupling": {"rho_lambda_1e-16_ohm_m2": 16.9, "mean_speed_1e5_m_s": 2.87, "ballistic_conductance_1e15_S_m2": {"(001)": 0.433, "(110)": 0.446, "(111)": 0.452}}}, "at_0_K": {"Hall_coefficient_1e-10_m3_C": {"r²SCAN": {"equal_mean_free_paths": 3.43, "equal_relaxation_times": 3.71}}, "largest_change_of_a_component_with_finer_meshes_and_sheets_in_r²SCAN": {"equal_mean_free_paths": {"1e-10_m3_C": 0.008, "percent_of_the_largest_component": 0.2}, "equal_relaxation_times": {"1e-10_m3_C": 0.017, "percent_of_the_largest_component": 0.4}}}, "copper_calculated_likewise": {"Hall_coefficient_at_295_K_1e-10_m3_C": {"with_the_phonons'_scattering": {"r²SCAN": -0.399, "PBEsol": -0.389, "RPBE": -0.477}, "equal_mean_free_paths": {"r²SCAN": -0.357, "PBEsol": -0.358, "LAK": -0.35, "HSE06": -0.375}, "equal_relaxation_times": {"r²SCAN": -0.452, "PBEsol": -0.453, "LAK": -0.444, "HSE06": -0.472}}, "transverse_magnetoresistance_at_100_T_nm_percent": {"r²SCAN": 0.027, "PBEsol": 0.027, "LAK": 0.027, "HSE06": 0.028}}, "structure_in_r²SCAN": {"conventional_cell": {"lengths_A": [6.7112, 6.7112, 6.7112], "angles_deg": [90.0, 90.0, 90.0]}, "primitive_vectors_A": [[0.0, 3.3556, 3.3556], [3.3556, 0.0, 3.3556], [3.3556, 3.3556, 0.0]], "fractional_sites": [["Zr", 0.0, 0.0, 0.0], ["Ni", 0.6241, 0.6241, 0.6241], ["Ni", 0.6241, 0.6241, 0.1278], ["Ni", 0.6241, 0.1278, 0.6241], ["Ni", 0.1278, 0.6241, 0.6241], ["Zn", 0.25, 0.25, 0.25]]}, "notes_on_the_results": {"doubts": ["In HSE06 the program warned of a possible lower state, with a gap or unpaired spins, though true metals can get that warning too. None was searched for.", "In r²SCAN its bands' parts of the mean Hall coefficient for equal paths nearly cancel, so unequal scattering could change even its sign."]}, "run_times": ["r²SCAN relaxation of the crystal, with a search for lower electronic states, in our DFT code (6 atoms): 107 s on 32 vCPUs (Intel Xeon).", "r²SCAN Fermi sheets at 295 K, with their orbits in a magnetic field, in our DFT code (6 atoms): 361 s on 16 vCPUs (Intel Xeon).", "r²SCAN Fermi sheets at 0 K, with their orbits in a magnetic field, in our DFT code, 2 runs (6 atoms): 33 to 83 s each on 16 vCPUs (Intel Xeon).", "PBEsol Fermi sheets at 295 K, with their orbits in a magnetic field, in our DFT code (6 atoms): 93 s on 16 vCPUs (Intel Xeon).", "LAK Fermi sheets at 295 K, with their orbits in a magnetic field, in our DFT code (6 atoms): 80 s on 16 vCPUs (AMD EPYC).", "HSE06 Fermi sheets at 295 K, with their orbits in a magnetic field, in our DFT code (6 atoms): 142 s on 16 vCPUs (AMD EPYC).", "r²SCAN with spin–orbit coupling Fermi sheets at 295 K, with their orbits in a magnetic field, in our DFT code, in which at least one calculation stopped for want of memory: 98 s on 16 vCPUs (Intel Xeon).", "r²SCAN with spin–orbit coupling Fermi sheets at 295 K, with their orbits in a magnetic field, in our DFT code (6 atoms): 39 s on 16 vCPUs (AMD EPYC).", "r²SCAN with spin–orbit coupling Fermi sheets at 295 K, for the sum over their triangles, in our DFT code (6 atoms): 50 s on 16 vCPUs (AMD EPYC)."]}